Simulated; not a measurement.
{"formula": "Mg2SiO4", "space_group": "Imma", "property": "infrared spectrum", "method": {"name": "r²SCAN, from the harmonic vibrations at Γ and the Born charges", "program": "dft", "known_error": "In our tests of r²SCAN on 200 measured infrared and Raman lines of 41 crystals, half of the frequencies were within 1.6% and nine in ten within 7%, soft ones worst, but no intensity was compared with a measurement."}, "notes": ["By symmetry, the optical modes are 11Ag + 7B1g + 9B2g + 12B3g, seen in Raman spectra alone; 13B1u + 12B2u + 10B3u, seen in infrared spectra alone; and 7Au, seen in neither.", "The lines are at their harmonic, transverse frequencies. Stability away from Γ wasn't calculated. Only some are described one by one, mostly the strongest. Intensities are areas, averaged over directions and for a mole of the formula as it's written. A relative one has the largest as 100. Brackets give the direction of the field that is absorbed. Only the main shares of the kinetic energy are given. A line with no motion named may still stretch bonds.", "The remaining notes are on the crystal's structure and ground state.", "The measured crystal that matches it was made under high pressure, and may be only metastable at normal pressure.", "A real form can lie above another if it is made at high pressure or temperature. DFT can also misrank two forms, as r²SCAN puts rutile above anatase, and hcp Co above bcc.", "The gap in r²SCAN is typically 20 to 30% too narrow, by our tests."], "structure": {"cell": {"a": 5.701, "b": 11.438, "c": 8.249}, "sites": [["Mg", "4a", 0, 0, 0], ["Mg", "4e", 0, 0.25, 0.029], ["Mg", "8g", 0.25, 0.6276, 0.25], ["Si", "8h", 0, 0.1198, 0.3831], ["O", "4e", 0, 0.25, 0.2829], ["O", "4e", 0, 0.25, 0.7826], ["O", "8h", 0, 0.0098, 0.2553], ["O", "16j", 0.239, 0.1227, 0.4926]], "relaxed_in": "r²SCAN", "starting_structure": "a measured one from the Crystallography Open Database"}, "values": {"infrared_active_lines": 35, "strongest_line_cm-1": 910, "its_intensity_km_per_mol": 735, "total_intensity_km_per_mol": 4686, "highest_polar_longitudinal_frequency_cm-1": 1042, "lines": [{"frequency_cm-1": 191, "symmetry": "B3u (∥ a)", "relative_intensity": 0, "raman_active": false, "kinetic_energy": "Mg 84%, O 15%"}, {"frequency_cm-1": 342, "symmetry": "B1u (∥ c)", "relative_intensity": 46, "raman_active": false, "kinetic_energy": "Mg 56%, O 38%", "motion": "stretches Mg–O"}, {"frequency_cm-1": 407, "symmetry": "B3u (∥ a)", "relative_intensity": 41, "raman_active": false, "kinetic_energy": "O 60%, Mg 39%", "motion": "stretches Mg–O"}, {"frequency_cm-1": 462, "symmetry": "B2u (∥ b)", "relative_intensity": 74, "raman_active": false, "kinetic_energy": "O 50%, Mg 37%", "motion": "stretches Mg–O"}, {"frequency_cm-1": 469, "symmetry": "B1u (∥ c)", "relative_intensity": 39, "raman_active": false, "kinetic_energy": "O 71%, Mg 26%", "motion": "stretches Mg–O"}, {"frequency_cm-1": 528, "symmetry": "B3u (∥ a)", "relative_intensity": 29, "raman_active": false, "kinetic_energy": "O 84%, Mg 16%", "motion": "stretches Mg–O"}, {"frequency_cm-1": 788, "symmetry": "B2u (∥ b)", "relative_intensity": 61, "raman_active": false, "kinetic_energy": "O 76%, Si 24%", "motion": "stretches Si–O"}, {"frequency_cm-1": 906, "symmetry": "B1u (∥ c)", "relative_intensity": 72, "raman_active": false, "kinetic_energy": "O 58%, Si 41%", "motion": "stretches Si–O antisymmetrically"}, {"frequency_cm-1": 910, "symmetry": "B3u (∥ a)", "relative_intensity": 100, "raman_active": false, "kinetic_energy": "O 54%, Si 45%", "motion": "stretches Si–O antisymmetrically"}, {"frequency_cm-1": 945, "symmetry": "B2u (∥ b)", "relative_intensity": 22, "raman_active": false, "kinetic_energy": "O 60%, Si 39%", "motion": "stretches Si–O antisymmetrically"}], "all_absorbing_lines_cm-1": [191, 212, 261, 265, 288, 293, 296, 316, 326, 342, 354, 359, 360, 372, 407, 418, 425, 456, 462, 469, 487, 501, 516, 528, 543, 550, 581, 595, 699, 788, 839, 873, 906, 910, 945], "their_relative_intensities": [0, 1, 4, 2, 1, 0, 3, 5, 7, 46, 20, 18, 12, 5, 41, 4, 4, 13, 74, 39, 10, 0, 2, 29, 4, 0, 19, 13, 5, 61, 0, 1, 72, 100, 22]}, "ground_state": {"method": "r²SCAN", "program": "dft", "energy_above_hull_meV_per_atom": 38, "magnetic_order": "none"}, "notes_on_the_results": {"notes": ["The Born charges, as means over directions and each element's atoms, are 2.09 for Mg, 3.17 for Si and −1.84 for O.", "The remaining notes are on the crystal's structure and ground state.", "The crystal lies 38 meV per atom above another structure of this formula, a measured one (COD 9014297) in space group Pnma."]}, "run_times": {"this_property": ["r²SCAN DFPT Γ-point phonons, permittivity and Born charges with their ground state (28 atoms, 32 k-points, 64-point k-mesh for the field's response in a reduced basis): 8.0 min on 16 vCPUs (Intel Xeon)."]}}